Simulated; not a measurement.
{"formula": "CsK3Ag2P2", "space_group": "Pm", "property": "refractive index and optical absorption", "method": {"name": "r²SCAN+rVV10 by independent particles, moved to HSE06's gap, without excitons, local fields, phonons or spin–orbit coupling", "program": "dft", "known_error": "In our tests on 54 crystals with direct gaps over 1.2 eV, it missed the refractive index measured below the gap by 3% on average, while Abbe numbers were about a quarter too high, and absorption near the edge was often only half the measured."}, "notes": ["The onsets share the error of HSE06's gap. In our tests on 80 compounds of Cu or Ag, HSE06 missed the measured gap by 0.35 eV on average, and was usually too narrow.", "The remaining notes are on the crystal's structure and ground state.", "The gap in r²SCAN+rVV10 is typically 20 to 30% too narrow, by our tests."], "caution": "Some of these results are doubtful; see the notes after them.", "structure": {"cell": {"a": 6.211, "b": 5.954, "c": 6.545, "beta": 104.88}, "sites": [["Cs", "1a", 0, 0, 0], ["K", "1a", 0.3505, 0, 0.6679], ["K", "1b", 0.0851, 0.5, 0.3706], ["K", "1b", 0.7406, 0.5, 0.7024], ["Ag", "2c", 0.548, 0.2521, 0.1894], ["P", "1a", 0.7772, 0, 0.4513], ["P", "1b", 0.3123, 0.5, 0.9277]], "relaxed_in": "r²SCAN+rVV10", "starting_structure": "a calculated one from the Open Quantum Materials Database"}, "values": {"refractive_index_at_long_wavelengths": 2.53, "electronic_permittivity": 6.41, "refractive_index_at_589_nm": 3.18, "refractive_index_at_589_nm_by_polarisation": {"at 35° from c": 2.62, "at 50° from a": 3.16, "along b": 3.68}, "birefringence_at_long_wavelengths": 0.414, "birefringence_at_589_nm": 1.063, "abbe_number": null, "onset_of_direct_absorption_at_1_per_μm_eV": 2.0, "onset_above_band_gap_eV": 0.26, "onset_of_direct_absorption_at_10_per_μm_eV": 2.29, "direct_absorption_at_589_nm_per_μm": 3.6, "efficiency_of_an_ideal_solar_cell_0.5_μm_thick_by_direct_absorption_percent": 21.4}, "ground_state": {"method": "r²SCAN+rVV10", "program": "dft", "energy_above_hull_meV_per_atom": 19, "magnetic_order": "none"}, "notes_on_the_results": {"notes": ["Every transition is moved up by 0.40 eV, which makes the least direct gap 1.74 eV, as in HSE06. That is also its band gap.", "The transition across r²SCAN+rVV10's least direct gap, at Γ, is weak: its Kane energy 2|p|²/m is 0.19 eV, as a mean over polarisations. The first transition at that point whose mean Kane energy is 1 eV or more lies 0.27 eV higher.", "Some polarisation reaches 1 per μm at 1.87 eV, and at 2.14 eV all of them do, a spread of 0.27 eV. The first polarisation lies at 14° from c and the last at 29° from c, 44° apart.", "Up to 9 eV, the mean ε₂, smoothed by 0.1 eV, has a peak of 9.6 at 3.6 eV.", "Light of 589 nm lies above the direct gap, so the index there is the real part of a complex one, which we haven't tested and which can change fast with the wavelength. The mean index rises by 0.5753 from 656 to 486 nm, for an Abbe number of 3.8, which doesn't count, since the crystal absorbs at or near those wavelengths.", "Sunlight (AM1.5G) offers 21.4 mA/cm² above the band gap of 1.74 eV, of which a film 500 nm thick on a mirror, with no reflection at its front, absorbs 16.2. With only the radiative loss of a perfect absorber with that gap, a film's efficiency would be 21.4%."]}, "run_times": {"this_property": ["HSE06 single point with band energies (8 atoms, 80 k-points, bands at 3 k-points): 31 s on 16 vCPUs (Intel Xeon).", "r²SCAN+rVV10 single point with independent-particle optics (8 atoms, 80 k-points, 84 bands, k·p interpolation between the k-points): 50 s on 4 vCPUs (Intel Xeon).", "r²SCAN+rVV10 single point with independent-particle optics (8 atoms, 80 k-points, 1 k-point for the optics, 14 empty bands): 33 s on 4 vCPUs (Intel Xeon).", "Together these used 14 vCPU-minutes."]}}